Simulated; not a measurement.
{"formula": "ScNiAs", "space_group": "F-43m", "property": "infrared spectrum", "method": {"name": "r²SCAN, from the harmonic vibrations at Γ and the Born charges", "program": "dft", "known_error": "In our tests of r²SCAN on 200 measured infrared and Raman lines of 41 crystals, half of the frequencies were within 1.6% and nine in ten within 7%, soft ones worst, but no intensity was compared with a measurement."}, "notes": ["By symmetry, the optical modes are 2T2, seen in both Raman and infrared spectra.", "Only a few kinds of bond are examined in naming a mode's motion, so it may also stretch others.", "The lines are at their harmonic, transverse frequencies. Stability away from Γ wasn't calculated. Intensities are areas, averaged over directions and for a mole of the formula as it's written. A relative one has the largest as 100. Only the main shares of the kinetic energy are given."], "caution": "The crystal's structure or ground state is in some doubt; see the notes after the results.", "structure": {"cell": {"a": 5.793}, "sites": [["Sc", "4a", 0, 0, 0], ["Ni", "4c", 0.25, 0.25, 0.25], ["As", "4b", 0.5, 0.5, 0.5]], "relaxed_in": "r²SCAN", "starting_structure": "a calculated one from the Open Quantum Materials Database"}, "values": {"infrared_active_lines": 2, "strongest_line_cm-1": 267, "its_intensity_km_per_mol": 549, "total_intensity_km_per_mol": 669, "highest_polar_longitudinal_frequency_cm-1": 290, "lines": [{"frequency_cm-1": 210, "symmetry": "T2", "relative_intensity": 22, "raman_active": true, "kinetic_energy": "Ni 50%, As 49%", "motion": "stretches Ni–As"}, {"frequency_cm-1": 267, "symmetry": "T2", "relative_intensity": 100, "raman_active": true, "kinetic_energy": "Sc 74%, Ni 17%"}]}, "ground_state": {"method": "r²SCAN", "program": "dft", "energy_above_hull_meV_per_atom": 7, "magnetic_order": "none"}, "notes_on_the_results": {"notes": ["The Born charges, as means over directions and each element's atoms, are 2.37 for Sc, −2.46 for Ni and 0.09 for As. A flat surface's strongest phonon polariton, at which the permittivity is −1, lies at 288 cm⁻¹.", "The remaining notes are on the crystal's structure and ground state.", "The crystal lies 7 meV per atom above another structure of this formula, one built by analogy with a form of ScNiP, in space group Pnma.", "At its size, the gap in r²SCAN is typically 20 to 40% too narrow, by our tests, and can be under half the real one."]}, "run_times": {"this_property": ["r²SCAN DFPT Γ-point phonons, permittivity and Born charges with their ground state (3 atoms, 432 k-points, further k-points of its own for the field's response): 21 s on 4 vCPUs (Intel Xeon)."]}}